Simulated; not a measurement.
{"formula": "Ba6Rh2PdAu", "space_group": "R3", "property": "Bader charges", "method": {"name": "r²SCAN, with Bader's analysis of the density", "program": "our DFT code", "known_error": "In our tests on over 100 crystals, our DFT code's and VASP's mean charges of an element differed by 0.01 e in the median, and by about 0.3 e at most, in perchlorates, where our DFT code's match a calculation with all the electrons."}, "notes": ["A Bader charge is not an oxidation state: in a salt it's usually smaller, and in an alloy it also counts how the atoms share the space.", "Our own script averages the atoms' charges, and gives any maximum of the density on a bond between two like atoms of a non-metal or metalloid to those atoms.", "Electrons between the atoms, as in an electride, count as an atom's unless the density has a maximum there.", "The values leave out spin–orbit coupling."], "values": {"mean_charges_e": {"Ba": 1.05, "Rh": -1.73, "Pd": -1.48, "Au": -1.33}, "mean_basin_volumes_Å3": {"Ba": 35.1, "Rh": 43.5, "Pd": 44.1, "Au": 47.3}}, "structure": {"cell": {"a": 7.878, "c": 21.724}, "sites": [["Ba", "9b", 0.005, 0.3602, 0], ["Ba", "9b", 0.0108, 0.6345, 0.5026], ["Rh", "3a", 0, 0, 0.242], ["Rh", "3a", 0, 0, 0.7406], ["Pd", "3a", 0, 0, 0.9321], ["Au", "3a", 0, 0, 0.4338]], "relaxed_in": "r²SCAN", "starting_structure": "a calculated one from the Alexandria database"}, "ground_state": {"method": "r²SCAN", "program": "our DFT code", "energy_above_hull_meV_per_atom": 61, "magnetic_order": "none"}, "run_times": {"this_property": ["Our DFT code, r²SCAN single point with Bader charges (10 atoms, 245 k-points): 20 s on 16 vCPUs (AMD EPYC)."]}}